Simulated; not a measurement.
{"formula": "LiMnGaF6", "space_group": "P-31c", "property": "magnetic ground state among collinear orders", "method": {"name": "r²SCAN+U (U = 1.7 eV on Mn)", "program": "dft", "known_error": "On oxides and halides with a U in our tests, it told rightly whether a magnet has a net moment or is an antiferromagnet in 158 of 184, missed measured ordered moments by 0.3 μB on average, and gave an order to 10 of 11 that really have none. Its competing phases and elements may have used any of our builds. Put on one zero, their energies agreed within 0.13 meV per atom in nine of ten, but about one magnetic run in fifty ended in another state."}, "notes": ["The moments are spins alone, and a site's is that within a sphere whose radius is about 0.4 of its atom's shortest bond.", "In our tests on five chlorides and bromides, the gap in r²SCAN with a U was up to 1.5 eV too narrow. We have tested no fluoride, whose gap may be several eV too narrow."], "caution": "Some of these results are doubtful; see the notes after them.", "values": {"magnetic_order": "antiferromagnetic", "kind_of_order_is_decided_in_this_method": true, "net_moment_μB_per_formula_unit": 0.0, "site_moments_μB": {"Mn": [4.31, -4.31]}, "list_of_orders": [{"order": "the ground state's order (spins opposed in all of the Mn–Mn pairs at 4.60 Å and none at 5.00 Å)", "energy_meV_per_magnetic_atom": -0.7}, {"order": "spins opposed in none of the Mn–Mn pairs at 4.60 Å and 2/3 at 5.00 Å", "energy_meV_per_magnetic_atom": -0.4}, {"order": "spins opposed in half of the Mn–Mn pairs at 4.60 Å and 2/3 at 5.00 Å", "energy_meV_per_magnetic_atom": -0.4}, {"order": "spins opposed in all of the Mn–Mn pairs at 4.60 Å and 2/3 at 5.00 Å", "energy_meV_per_magnetic_atom": -0.4}, {"order": "parallel spins", "energy_meV_per_magnetic_atom": 0}]}, "structure": {"cell": {"a": 5.002, "c": 9.203}, "sites": [["Li", "2c", "1/3", "2/3", 0.25], ["Mn", "2b", 0, 0, 0], ["Ga", "2d", "2/3", "1/3", 0.25], ["F", "12i", 0.0158, 0.3561, 0.6352]], "relaxed_in": "r²SCAN+U (U = 1.7 eV on Mn)", "starting_structure": "a calculated one from the Alexandria database"}, "ground_state": {"method": "r²SCAN+U", "program": "dft", "energy_above_hull_meV_per_atom": 0}, "notes_on_the_results": {"notes": ["By their coarse meshes of k-points, the list's energies can be several meV off.", "The lowest orders that were compared lie within 1 meV per magnetic atom of each other, so in this method the crystal would order only below about 10 K, if at all, unless other pairs of spins couple more strongly.", "Spins are opposed in all of the Mn–Mn pairs at 4.60 Å and in none at 5.00 Å. The spins form alternating (001) layers, 4.6 Å apart.", "This is the lowest state found from seven collinear starts. The list's distances and energies, per Mn, are from rougher runs with fewer k-points, on the structure relaxed from parallel spins. With the full k-points, and relaxed only where that promised a gain, this state lies 0.7 meV per Mn below parallel spins. Relaxing this order promised next to no gain, so its structure is the one to which the parallel start relaxed. The list leaves out further states, from −0.3 up."]}}